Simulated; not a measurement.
{"material": "LaAl₀.₂₅Lu₀.₇₅O₃/PbSnO₃ on PbSnO₃(001)", "family": "junctions of perovskite oxides", "design": {"substrate": "PbSnO3", "face": "001", "first": "LaAl0.25Lu0.75O3", "second": "PbSnO3"}, "junction": "LaAl₀.₂₅Lu₀.₇₅O₃/PbSnO₃ on PbSnO₃(001)", "structure": "perovskite", "substrate": "PbSnO₃", "face": "(001)", "method": {"program": "dft", "version": "0.2.0 for most permittivities and relaxations of superlattices for the spin–orbit shift of a valence edge with Lu 4f", "settings": "PAW at 520 eV. Each layer is relaxed in r²SCAN as a strained bulk crystal. Its band edges are those of a dielectric-dependent hybrid, which is PBE0 with its share of exact exchange set once to the inverse of the layer's electronic permittivity in r²SCAN. r²SCAN adds the shifts from a finer k-mesh and from spin–orbit coupling. The potentials at the atoms of an r²SCAN superlattice line up the two layers, whose middles are held while the interfaces relax, and the barriers are the mean of its two interfaces'. Its mesh is 2×2×2 wherever r²SCAN's shifts on that are within 0.02 eV of those on the hybrids' usual mesh."}, "check_against_measurements": {"summary": "The barrier for holes was compared with five measured junctions (Schafranek et al., 2011; Treske et al., 2015; Baniecki et al., 2017; Kim et al., 2019; Hoffmann et al., 2026), which are too few for a verdict. Two of the five are photoemission values that their authors think 0.3 and 0.4 eV too small, and two more junctions were left out since laboratories disagree. Its mean error was 0.58 eV in a value, more than the measured values' mean size of 0.34 eV, and 0.43 eV in a change between two junctions, which beats predicting no change (0.73 eV) only through one of the five. Two barriers calculated as 1.1 eV were measured as 0.16 and 0.30 eV, and one calculated as −0.54 eV as 0.15 eV. HSE06, which hadn't been chosen beforehand, did better on the same five, with 0.37 eV in a value and 0.16 eV in a change. The barrier for electrons did worse than predicting no change, with a mean error of 1.2 eV on six junctions, whose values were derived from valence offsets and gaps, or from tunnelling fits that their authors call underestimates (Kim et al., 2017 and 2019; Cho et al., 2021). Alloys and the gaps are unchecked.", "properties": {"barrier for holes": {"bar": "missed, with too few cases, an error in a change of 0.43 eV, against a bar of 0.35 and 0.73 for predicting no change, and an error in a value of 0.58 eV, against a bar of 0.17", "least_change_taken_as_resolved": "0.75 eV"}}, "failed": {"barrier for electrons": "an error in a change of 0.83 eV, against a bar of 0.13 and 0.27 for predicting no change"}}, "warnings": "An alloy is one small ordered cell, the interfaces are undoped, and the atoms don't vibrate. Whether a layer could be grown, or would relax its strain, separate or take another structure, is untested. Each bulk layer keeps a centre of inversion, so a ferroelectric is calculated unpolarised. The superlattice's free planes can polarise. In five junctions with a titanate, barring their moves in the plane changed the r²SCAN line-up by up to 0.05 eV. Relaxed in the DFT code's r²SCAN, eleven alloys' lattice constants lay from 0.1% below to 0.8% above the interpolated ones, so an alloy's strains can be out by that much. Two B cations in equal amounts are in rock-salt order, whose gap may be far from a random alloy's. The layers share an AO plane at one interface and a BO₂ plane at the other, and the barriers are the mean of the two. Those planes leave no charge even where the cations' valences differ, so any electron gas is left out.", "definitions": "The barrier for electrons is the second layer's conduction edge less the first's, and that for holes is the first's valence edge less the second's. Of the four methods, the last is the result. The substrate only sets the lattice in the plane. Strain is positive under tension, against a lattice that in an alloy is interpolated linearly between calculated ones.", "barriers_from_the_first_layer_into_the_second_eV": {"r²SCAN": {"electrons": -2.652, "holes": 0.432}, "HSE06": {"electrons": -3.117, "holes": -0.061}, "dielectric-dependent hybrid": {"electrons": -3.275, "holes": -0.287}, "that hybrid with spin–orbit coupling": {"electrons": -3.314, "holes": -0.234}}, "calculated_alignment": "straddling (type I)", "layers": [{"material": "LaAl₀.₂₅Lu₀.₇₅O₃", "is_an_ordered_model_of_an_alloy": true, "strains_along_the_cell_vectors_in_the_plane_percent": [-0.31, -0.31], "principal_strains_in_the_plane_percent": [-0.31, -0.31], "strain_along_the_growth_percent": 1.16, "mean_bonds_A": {"Al–O": 1.983, "Lu–O": 2.189}, "warning": "The check against measurements took every spin–orbit shift from r²SCAN, so it doesn't test this layer's valence edge's, which is the hybrid's own.", "spin_orbit_shift_of_the_valence_edge": {"method": "the dielectric-dependent hybrid, in the DFT code's", "k_mesh": [2, 2, 2], "eV": 0.039}, "mean_B_O_B_angles_degrees": {"in the plane": 147.0, "across the plane": 146.3}, "electronic_permittivity_r2scan": 4.39, "share_of_exact_exchange": 0.228, "orbitals_of_the_edges_r2scan": {"valence": {"O 2p": 0.66, "Lu 5p": 0.008, "Lu 4f": 0.309, "La 5d": 0.014, "La 4f": 0.005}, "conduction": {"O 2p": 0.028, "Lu 5d": 0.241, "La 5d": 0.175, "La 4f": 0.548}}, "gap_eV": {"r²SCAN": 4.411, "HSE06": 6.056, "dielectric-dependent hybrid": 6.583, "that hybrid with spin–orbit coupling": 6.551}, "structure_before_relaxing_A": {"symbols": ["O", "O", "O", "O", "O", "O", "O", "O", "O", "O", "O", "O", "Al", "Lu", "Lu", "Lu", "La", "La", "La", "La"], "cell": [[5.759, 0.0, 0.0], [0.0, 5.759, 0.0], [0.0, 0.0, 8.185312]], "positions": [[1.295775, 1.583725, -0.204631], [4.175275, 1.295775, 0.204631], [1.583725, 4.463225, -0.204631], [4.463225, 4.175275, 0.204631], [0.287953, 0.0, 2.046328], [2.591547, 2.8795, 2.046328], [1.295775, 1.583725, 4.297287], [4.175275, 1.295775, 3.888025], [1.583725, 4.463225, 4.297287], [4.463225, 4.175275, 3.888025], [-0.287953, 0.0, 6.138984], [3.167453, 2.8795, 6.138984], [0.0, 0.0, 0.0], [2.8795, 2.8795, 0.0], [0.0, 0.0, 4.092656], [2.8795, 2.8795, 4.092656], [2.8795, 0.0, 2.046328], [0.0, 2.8795, 2.046328], [2.8795, 0.0, 6.138984], [0.0, 2.8795, 6.138984]]}, "structure_after_relaxing_A": {"symbols": ["O", "O", "O", "O", "O", "O", "O", "O", "O", "O", "O", "O", "Al", "Lu", "Lu", "Lu", "La", "La", "La", "La"], "cell": [[5.759, 0.0, 0.0], [0.0, 5.759, 0.0], [0.0395, -0.038618, 8.2644]], "positions": [[1.180489, 1.523966, 7.865684], [4.225881, 1.149916, 0.40125], [1.57262, 4.570466, 7.863151], [4.618012, 4.196416, 0.398716], [0.580596, 0.171717, 1.921086], [2.275529, 3.088505, 2.054787], [1.110426, 1.766117, 4.637389], [3.994175, 1.073352, 3.591959], [1.804326, 4.64703, 4.672442], [4.688075, 3.954265, 3.627011], [5.217905, -0.210335, 6.343314], [3.522971, 2.631877, 6.209613], [0.0, -0.0, -0.0], [2.8795, 2.8795, -0.0], [0.01975, -0.019309, 4.1322], [2.89925, 2.860191, 4.1322], [2.953994, -0.219861, 1.974087], [-0.045565, 2.61853, 1.97437], [2.844506, 0.181243, 6.290313], [0.085065, 3.101852, 6.29003]]}}, {"material": "PbSnO₃", "is_an_ordered_model_of_an_alloy": false, "strains_along_the_cell_vectors_in_the_plane_percent": [0.0, 0.0], "principal_strains_in_the_plane_percent": [0.0, 0.0], "strain_along_the_growth_percent": -0.24, "mean_bonds_A": {"Sn–O": 2.066}, "mean_B_O_B_angles_degrees": {"in the plane": 160.4, "across the plane": 159.3}, "electronic_permittivity_r2scan": 5.58, "share_of_exact_exchange": 0.179, "orbitals_of_the_edges_r2scan": {"valence": {"O 2p": 0.794, "Pb 6s": 0.194, "Pb 6p": 0.005}, "conduction": {"O 2s": 0.125, "O 2p": 0.263, "Sn 5s": 0.56, "Pb 6s": 0.045, "Pb 6p": 0.006}}, "gap_eV": {"r²SCAN": 2.191, "HSE06": 2.878, "dielectric-dependent hybrid": 3.022, "that hybrid with spin–orbit coupling": 3.003}, "structure_before_relaxing_A": {"symbols": ["O", "O", "O", "O", "O", "O", "O", "O", "O", "O", "O", "O", "Sn", "Sn", "Sn", "Sn", "Pb", "Pb", "Pb", "Pb"], "cell": [[5.759, 0.0, 0.0], [0.0, 5.759, 0.0], [0.0, 0.0, 8.144]], "positions": [[1.295775, 1.583725, -0.203611], [4.175275, 1.295775, 0.203611], [1.583725, 4.463225, -0.203611], [4.463225, 4.175275, 0.203611], [0.287934, 0.0, 2.036], [2.591566, 2.8795, 2.036], [1.295775, 1.583725, 4.275611], [4.175275, 1.295775, 3.868389], [1.583725, 4.463225, 4.275611], [4.463225, 4.175275, 3.868389], [-0.287934, 0.0, 6.108], [3.167434, 2.8795, 6.108], [0.0, 0.0, 0.0], [2.8795, 2.8795, 0.0], [0.0, 0.0, 4.072], [2.8795, 2.8795, 4.072], [2.8795, 0.0, 2.036], [0.0, 2.8795, 2.036], [2.8795, 0.0, 6.108], [0.0, 2.8795, 6.108]]}, "structure_after_relaxing_A": {"symbols": ["O", "O", "O", "O", "O", "O", "O", "O", "O", "O", "O", "O", "Sn", "Sn", "Sn", "Sn", "Pb", "Pb", "Pb", "Pb"], "cell": [[5.759, 0.0, 0.0], [0.0, 5.759, 0.0], [0.0, 0.0, 8.124748]], "positions": [[1.300225, 1.57681, 7.831419], [4.179725, 1.30269, 0.293329], [1.579275, 4.45631, 7.831419], [4.458775, 4.18219, 0.293329], [0.369822, 0.029134, 2.031187], [2.509678, 2.908634, 2.031187], [1.300225, 1.57681, 4.355703], [4.179725, 1.30269, 3.769045], [1.579275, 4.45631, 4.355703], [4.458775, 4.18219, 3.769045], [5.389178, -0.029134, 6.093561], [3.249322, 2.850366, 6.093561], [0.0, -0.0, 0.0], [2.8795, 2.8795, 0.0], [0.0, -0.0, 4.062374], [2.8795, 2.8795, 4.062374], [2.92934, -0.06949, 2.031187], [-0.04984, 2.81001, 2.031187], [2.82966, 0.06949, 6.093561], [0.04984, 2.94899, 6.093561]]}}], "superlattice": {"thicknesses_A": {"LaAl₀.₂₅Lu₀.₇₅O₃": 22.7, "PbSnO₃": 26.4}, "atoms_held": [1, 3, 6, 8, 11, 14, 17, 20, 23, 26, 29, 31, 34, 36, 39, 42, 45, 48, 51, 53, 56, 59, 63, 66, 70, 73, 76, 79, 82, 85, 89, 92, 95, 98, 102, 105, 108, 111, 115, 118], "structure_before_relaxing_A": {"symbols": ["O", "O", "O", "O", "O", "O", "O", "O", "O", "O", "O", "O", "O", "O", "O", "O", "O", "O", "O", "O", "O", "O", "O", "O", "O", "O", "O", "O", "O", "O", "O", "O", "O", "Al", "Al", "Al", "Lu", "Lu", "Lu", "Lu", "Lu", "Lu", "Lu", "Lu", "La", "La", "La", "La", "La", "La", "La", "La", "La", "La", "La", "O", "O", "O", "O", "O", "O", "O", "O", "O", "O", "O", "O", "O", "O", "O", "O", "O", "O", "O", "O", "O", "O", "O", "O", "O", "O", "O", "O", "O", "O", "O", "O", "O", "O", "O", "O", "O", "O", "O", "Sn", "Sn", "Sn", "Sn", "Sn", "Sn", "Sn", "Sn", "Sn", "Sn", "Sn", "Sn", "Sn", "Pb", "Pb", "Pb", "Pb", "Pb", "Pb", "Pb", "Pb", "Pb", "Pb", "Pb", "Pb", "Pb"], "cell": [[5.759, 0.0, 0.0], [0.0, 5.759, 0.0], [0.108625, -0.1062, 49.132531]], "positions": [[1.249614, 1.456384, 48.733815], [1.180489, 1.523966, 7.865684], [1.219989, 1.485348, 16.130084], [4.265381, 1.111298, 8.66565], [4.304881, 1.07268, 16.93005], [1.641745, 4.502884, 48.731282], [1.57262, 4.570466, 7.863151], [1.61212, 4.531848, 16.127551], [4.657512, 4.157798, 8.663116], [4.697012, 4.11918, 16.927516], [0.580596, 0.171717, 1.921086], [0.620096, 0.133099, 10.185486], [0.659596, 0.094481, 18.449886], [2.275529, 3.088505, 2.054787], [2.315029, 3.049887, 10.319187], [2.354529, 3.011269, 18.583587], [1.110426, 1.766117, 4.637389], [1.149926, 1.727499, 12.901789], [1.189426, 1.688881, 21.166189], [3.994175, 1.073352, 3.591959], [4.033675, 1.034734, 11.856359], [4.073175, 0.996116, 20.120759], [1.804326, 4.64703, 4.672442], [1.843826, 4.608412, 12.936842], [1.883326, 4.569794, 21.201242], [4.688075, 3.954265, 3.627011], [4.727575, 3.915647, 11.891411], [4.767075, 3.877029, 20.155811], [5.217905, 5.548665, 6.343314], [5.257405, 5.510047, 14.607714], [3.522971, 2.631877, 6.209613], [3.562471, 2.593259, 14.474013], [3.601971, 2.554641, 22.738413], [-0.0, 0.0, -0.0], [0.0395, 5.720382, 8.2644], [0.079, 5.681764, 16.5288], [2.919, 2.840882, 8.2644], [2.9585, 2.802264, 16.5288], [0.01975, 5.739691, 4.1322], [0.05925, 5.701073, 12.3966], [0.09875, 5.662455, 20.661], [2.89925, 2.860191, 4.1322], [2.93875, 2.821573, 12.3966], [2.97825, 2.782955, 20.661], [2.953994, 5.539139, 1.974087], [2.993494, 5.500521, 10.238487], [3.032994, 5.461903, 18.502887], [5.713435, 2.61853, 1.97437], [5.752935, 2.579912, 10.23877], [5.792435, 2.541294, 18.50317], [2.844506, 0.181243, 6.290313], [2.884006, 0.142625, 14.554713], [0.085065, 3.101852, 6.29003], [0.124565, 3.063234, 14.55443], [0.164065, 3.024616, 22.81883], [1.40885, 1.47061, 24.464958], [1.40885, 1.47061, 32.589706], [1.40885, 1.47061, 40.714454], [4.28835, 1.19649, 25.051616], [4.28835, 1.19649, 33.176364], [4.28835, 1.19649, 41.301112], [4.179725, 1.30269, 0.293329], [1.6879, 4.35011, 24.464958], [1.6879, 4.35011, 32.589706], [1.6879, 4.35011, 40.714454], [4.5674, 4.075991, 25.051616], [4.5674, 4.075991, 33.176364], [4.5674, 4.075991, 41.301112], [4.458775, 4.18219, 0.293329], [0.478447, 5.681935, 26.789474], [0.478447, 5.681935, 34.914222], [0.478447, -0.077065, 43.03897], [2.618303, 2.802435, 26.789474], [2.618303, 2.802435, 34.914222], [2.618303, 2.802435, 43.03897], [1.40885, 1.47061, 29.11399], [1.40885, 1.47061, 37.238738], [1.40885, 1.47061, 45.363486], [4.28835, 1.19649, 28.527332], [4.28835, 1.19649, 36.65208], [4.28835, 1.19649, 44.776828], [1.6879, 4.35011, 29.11399], [1.6879, 4.35011, 37.238738], [1.6879, 4.35011, 45.363486], [4.5674, 4.075991, 28.527332], [4.5674, 4.075991, 36.65208], [4.5674, 4.075991, 44.776828], [5.497803, 5.623667, 22.7271], [5.497803, 5.623667, 30.851848], [5.497803, 5.623666, 38.976596], [5.497803, 5.623667, 47.101344], [3.357947, 2.744167, 30.851848], [3.357947, 2.744167, 38.976596], [3.357947, 2.744167, 47.101344], [0.108625, 5.652801, 24.758287], [0.108625, 5.652801, 32.883035], [0.108625, 5.652801, 41.007783], [2.988125, 2.773301, 24.758287], [2.988125, 2.773301, 32.883035], [2.988125, 2.773301, 41.007783], [2.8795, 2.8795, 0.0], [0.108625, 5.652801, 28.820661], [0.108625, 5.652801, 36.945409], [0.108625, 5.652801, 45.070157], [2.988125, 2.773301, 28.820661], [2.988125, 2.773301, 36.945409], [2.988125, 2.773301, 45.070157], [3.037965, 5.583311, 26.789474], [3.037965, 5.583311, 34.914222], [3.037965, 5.583311, 43.03897], [5.817785, 2.703811, 26.789474], [5.817785, 2.703811, 34.914222], [5.817785, 2.703811, 43.03897], [2.938285, -0.036709, 22.7271], [2.938285, -0.036709, 30.851848], [2.938285, -0.036709, 38.976596], [2.938285, -0.036709, 47.101344], [0.158465, 2.84279, 30.851848], [0.158465, 2.84279, 38.976596], [0.158465, 2.84279, 47.101344]]}, "structure_after_relaxing_A": {"symbols": ["O", "O", "O", "O", "O", "O", "O", "O", "O", "O", "O", "O", "O", "O", "O", "O", "O", "O", "O", "O", "O", "O", "O", "O", "O", "O", "O", "O", "O", "O", "O", "O", "O", "Al", "Al", "Al", "Lu", "Lu", "Lu", "Lu", "Lu", "Lu", "Lu", "Lu", "La", "La", "La", "La", "La", "La", "La", "La", "La", "La", "La", "O", "O", "O", "O", "O", "O", "O", "O", "O", "O", "O", "O", "O", "O", "O", "O", "O", "O", "O", "O", "O", "O", "O", "O", "O", "O", "O", "O", "O", "O", "O", "O", "O", "O", "O", "O", "O", "O", "O", "Sn", "Sn", "Sn", "Sn", "Sn", "Sn", "Sn", "Sn", "Sn", "Sn", "Sn", "Sn", "Sn", "Pb", "Pb", "Pb", "Pb", "Pb", "Pb", "Pb", "Pb", "Pb", "Pb", "Pb", "Pb", "Pb"], "cell": [[5.759, 0.0, 0.0], [0.0, 5.759, 0.0], [0.108625, -0.1062, 49.132531]], "positions": [[1.455479, 1.381921, 48.944088], [1.180489, 1.523966, 7.865684], [1.216326, 1.485506, 16.119217], [4.265381, 1.111298, 8.66565], [4.297672, 1.070042, 16.910287], [1.602018, 4.343427, 48.930939], [1.57262, 4.570466, 7.863151], [1.609317, 4.528833, 16.121946], [4.657512, 4.157798, 8.663116], [4.687432, 4.119134, 16.925469], [0.454718, 0.122425, 1.901538], [0.620096, 0.133099, 10.185486], [0.639607, 0.083005, 18.408496], [2.417596, 3.017271, 1.973612], [2.315029, 3.049887, 10.319187], [2.370201, 2.997958, 18.576705], [1.105815, 1.772961, 4.572849], [1.149926, 1.727499, 12.901789], [1.044093, 1.819911, 20.985993], [3.907183, 0.995908, 3.621431], [4.033675, 1.034734, 11.856359], [4.09221, 1.035095, 20.034729], [1.806886, 4.650793, 4.604005], [1.843826, 4.608412, 12.936842], [1.909078, 4.608591, 20.97864], [4.783532, 3.860807, 3.691172], [4.727575, 3.915647, 11.891411], [4.757732, 3.874247, 20.231874], [5.218934, 5.551689, 6.327646], [5.257405, 5.510047, 14.607714], [3.507938, 2.63287, 6.192477], [3.562471, 2.593259, 14.474013], [3.483548, 2.841077, 22.81647], [0.057361, -0.008228, -0.002456], [0.0395, 5.720382, 8.2644], [0.066264, 5.6867, 16.513814], [2.919, 2.840882, 8.2644], [2.957301, 2.792481, 16.523103], [-0.013828, 5.748973, 4.120293], [0.05925, 5.701073, 12.3966], [0.103384, 5.681285, 20.564642], [2.922241, 2.866972, 4.115873], [2.93875, 2.821573, 12.3966], [2.960428, 2.739584, 20.653467], [2.879935, 5.649886, 1.880617], [2.993494, 5.500521, 10.238487], [3.00729, 5.442882, 18.48375], [5.74638, 2.717128, 1.923365], [5.752935, 2.579912, 10.23877], [5.785536, 2.556172, 18.50896], [2.830234, 0.180806, 6.262533], [2.884006, 0.142625, 14.554713], [0.084538, 3.102292, 6.261952], [0.124565, 3.063234, 14.55443], [0.131308, 3.015216, 22.694159], [1.326814, 1.581378, 24.426821], [1.40885, 1.47061, 32.589706], [1.386457, 1.492059, 40.74552], [4.304156, 1.242877, 25.144553], [4.28835, 1.19649, 33.176364], [4.258159, 1.16619, 41.306625], [4.289499, 1.354613, 0.375142], [1.65765, 4.34919, 24.398768], [1.6879, 4.35011, 32.589706], [1.712716, 4.372496, 40.750539], [4.587096, 4.089188, 25.119575], [4.5674, 4.075991, 33.176364], [4.598617, 4.045112, 41.306408], [4.440656, 4.291635, 0.38766], [0.507947, 5.682505, 26.80274], [0.478447, 5.681935, 34.914222], [0.463121, -0.057862, 43.096407], [2.601202, 2.83391, 26.807762], [2.618303, 2.802435, 34.914222], [2.630136, 2.78579, 43.069458], [1.445465, 1.447772, 29.149912], [1.40885, 1.47061, 37.238738], [1.380378, 1.512918, 45.401855], [4.313301, 1.234745, 28.531836], [4.28835, 1.19649, 36.65208], [4.251345, 1.158784, 44.868954], [1.656541, 4.330646, 29.142347], [1.6879, 4.35011, 37.238738], [1.722586, 4.381812, 45.399933], [4.52253, 4.135897, 28.526102], [4.5674, 4.075991, 36.65208], [4.605727, 4.046719, 44.856657], [5.469856, 5.508475, 22.78472], [5.497086, 5.628005, 30.85732], [5.497803, 5.623666, 38.976596], [5.552183, 5.611939, 47.245809], [3.363108, 2.757364, 30.858144], [3.357947, 2.744167, 38.976596], [3.367527, 2.834266, 47.129659], [0.101157, 5.703813, 24.786016], [0.108625, 5.652801, 32.883035], [0.105933, 5.651114, 41.038383], [2.990355, 2.786186, 24.794362], [2.988125, 2.773301, 32.883035], [2.99496, 2.774167, 41.022454], [2.881765, 2.876066, -0.022836], [0.117902, 5.670306, 28.831906], [0.108625, 5.652801, 36.945409], [0.102765, 5.659043, 45.181586], [2.983317, 2.784287, 28.835111], [2.988125, 2.773301, 36.945409], [2.993899, 2.771541, 45.102743], [3.073121, 5.594548, 26.841346], [3.037965, 5.583311, 34.914222], [3.01944, 5.594565, 43.084103], [5.802509, 2.749906, 26.808624], [5.817785, 2.703811, 34.914222], [5.842427, 2.691257, 43.087085], [2.934953, -0.088098, 22.696796], [2.940165, -0.038917, 30.862169], [2.938285, -0.036709, 38.976596], [2.950664, -0.107129, 47.170103], [0.165051, 2.847119, 30.868037], [0.158465, 2.84279, 38.976596], [0.169485, 2.859998, 47.181446]]}}, "run_times": ["r²SCAN relaxation of a strained layer in the DFT code, 4 runs (20 atoms): 55 to 216 s each on 16 vCPUs (AMD EPYC, Intel Xeon).", "r²SCAN bands and permittivity of a strained layer in the DFT code, 2 runs (20 atoms): 135 to 381 s each on 16 vCPUs (AMD EPYC, Intel Xeon).", "r²SCAN, HSE06, dielectric-dependent hybrid and spin–orbit levels of a strained layer in the DFT code, 2 runs (20 atoms): 162 to 345 s each on 16 vCPUs (AMD EPYC, Intel Xeon).", "r²SCAN relaxation of the superlattice (120 atoms): 633 s on 16 vCPUs (Intel Xeon).", "r²SCAN levels of a strained layer in the DFT code, without and with spin–orbit coupling (20 atoms): 8 s on 32 vCPUs (AMD EPYC).", "dielectric-dependent hybrid levels of a strained layer in the DFT code, without and with spin–orbit coupling (20 atoms): 31 s on 32 vCPUs (AMD EPYC)."]}